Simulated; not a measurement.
{"material": "amorphous Ge₂₆Sb₁₇Se₅₇", "family": "selector and phase-change alloys", "design": {"base": "Se", "second": "Ge", "second_percent": 26, "third": "Sb", "third_percent": 17, "fourth": null, "fourth_percent": 0}, "nominal_atomic_percent": {"Ge": 26.0, "Sb": 17.0, "Se": 57.0}, "method": "One cell of this glass, which learned potentials quenched from the melt and DFT then relaxed. One cell's values scatter about the glass's. The melts were cooled under a load, which was chosen to bring six trial glasses near their measured densities. So fast a quench leaves more disorder than a real glass has, and the composition may really crystallise or unmix. VASP then calculated the cells in r²SCAN+rVV10 at one k-point, without spin. A cell counts as relaxed if no force is over 0.15 eV/Å. A learned potential proposes how the ions follow a strain or a field, and directions in which it slides are pinned. That can leave one cell's modulus a fifth too high. The moduli are Voigt's averages, an upper bound. Neighbours are counted within 0.4 Å of the sum of their covalent radii but not across four-membered rings, and their means are over the atoms. The mean bond length averages each kind of bond's median. The formation energy is from the elements' crystals and molecules, whose runs had their own cutoff and k-meshes, with no correction. The electrons' responses are plain r²SCAN's. The spectrum is of independent electrons on a finer mesh, with the empty bands raised by HSE06's shift. Tauc's line is fitted where α is 100,000 to 400,000 per cm. The index is at 1550 nm, from that spectrum alone. The index leaves out the defects' absorption, below the Tauc gap or under 0.25 eV in r²SCAN. A nearly gapless cell's index can be a fifth from the others'.", "check_against_measurements": {"summary": "Against measurements on chalcogenide films and glasses, this method's mean error, and its root-mean-square error in a change, were: density 3% low and 4% (32 cases, and 1 with no value); Young's modulus 14% low and 20% (32 cases); index 7% high and 11% (18 cases); dielectric constant κ 4% high and 24% (8 cases, and 2 with no value); Tauc gap 22% low and 29% (27 cases). Over amorphous materials of all sorts, they were 1% high and 2% for 50 bond lengths, and 1% high and 13% for 53 coordination numbers. Between like materials the Tauc gap did no better than predicting no change. There were too few cases to judge dielectric constant κ. No formation energy or thermal conductivity was compared.", "properties": {"density": {"bar": "met", "least_change_taken_as_resolved": "10%"}, "Young's modulus": {"bar": "missed, with an error in a change of 20%, against a bar of 13% and 44% for predicting no change", "least_change_taken_as_resolved": "22%"}, "refractive index": {"bar": "missed, with an error in a change of 11%, against a bar of 3.5% and 22% for predicting no change", "least_change_taken_as_resolved": "13%"}, "mean bond length": {"bar": "missed, with an error in a change of 2.7% among films, against a bar of 2% and 22% for predicting no change", "least_change_taken_as_resolved": "4%"}, "mean coordination number": {"bar": "missed, with an error in a change of 13% (15% among films), against a bar of 10% and 69% for predicting no change", "least_change_taken_as_resolved": "17%"}}, "failed": {"Tauc gap, between like materials": "an error in a change of 29%, against a bar of 9% and 24% for predicting no change"}}, "atoms_in_the_cell": {"Ge": 27, "Sb": 18, "Se": 59}, "density_g_per_cm3": 4.832, "youngs_modulus_gpa": 21.672, "mean_coordination": 2.654, "mean_bond_length_angstrom": 2.516, "formation_energy_ev_per_atom": -0.17, "static_dielectric_constant": 19.382, "refractive_index": 3.125, "tauc_gap_ev": 1.217, "bulk_modulus_gpa": 17.336, "shear_modulus_gpa": 8.389, "electronic_dielectric_constant": 9.223, "hse06_gap_between_levels_at_gamma_ev": 1.182, "failures": [], "structure_from_the_learned_potential": {"cubic_cell_side_angstrom": 14.345, "positions_angstrom": {"Ge": [[9.287, 10.538, 13.64], [5.491, 8.157, 8.457], [7.638, 1.981, 9.079], [2.616, 12.625, 9.557], [9.826, 14.07, 4.487], [6.962, 5.908, 5.693], [13.509, 1.175, 7.85], [8.794, 3.22, 4.638], [9.704, 0.272, 7.767], [2.284, 14.04, 2.048], [4.654, 4.458, 10.323], [7.54, 6.582, 2.129], [11.9, 10.609, 2.236], [5.464, 6.57, 13.019], [1.743, 13.272, 12.786], [5.527, 11.892, 7.866], [12.849, 7.134, 2.396], [2.841, 9.753, 6.498], [9.679, 7.751, 6.645], [11.042, 8.715, 10.974], [9.647, 9.787, 3.588], [10.896, 2.513, 10.292], [7.821, 12.476, 1.634], [0.744, 7.358, 6.215], [0.76, 9.528, 9.126], [14.097, 6.97, 11.671], [3.278, 5.671, 13.9]], "Sb": [[14.202, 4.932, 5.279], [11.372, 5.468, 13.373], [10.879, 1.318, 2.595], [13.176, 14.191, 1.161], [8.171, 10.531, 9.838], [12.657, 9.823, 5.312], [9.311, 14.021, 14.252], [3.798, 6.097, 3.177], [2.155, 1.752, 6.366], [12.861, 13.244, 11.283], [1.853, 3.794, 12.674], [4.348, 0.936, 10.526], [3.988, 9.402, 0.68], [9.059, 3.17, 1.236], [4.918, 13.273, 4.574], [4.642, 0.818, 1.328], [2.055, 5.183, 10.1], [13.059, 5.62, 9.53]], "Se": [[2.216, 7.507, 0.705], [0.121, 5.398, 2.723], [11.399, 2.428, 7.907], [4.971, 1.415, 3.877], [12.828, 3.583, 11.168], [11.287, 3.022, 14.192], [8.444, 12.107, 3.952], [1.467, 11.432, 7.495], [4.541, 13.898, 7.167], [8.006, 8.199, 8.621], [2.429, 7.86, 7.999], [7.914, 10.098, 1.154], [12.996, 12.552, 3.165], [4.62, 11.169, 9.886], [0.212, 0.675, 12.215], [7.299, 5.628, 14.203], [8.871, 3.623, 10.581], [6.164, 4.851, 3.672], [1.661, 8.933, 4.596], [11.281, 3.009, 4.472], [4.532, 3.012, 12.279], [10.711, 6.679, 9.806], [11.923, 7.41, 4.577], [5.443, 8.12, 2.478], [7.573, 1.594, 14.159], [13.346, 13.319, 8.74], [5.368, 3.077, 8.569], [1.23, 12.368, 0.59], [10.802, 6.627, 1.322], [3.885, 4.249, 1.378], [5.015, 6.287, 6.923], [2.384, 12.819, 4.11], [11.32, 13.469, 6.161], [8.239, 12.342, 12.509], [13.996, 5.685, 13.715], [1.079, 2.321, 8.711], [11.409, 11.391, 14.279], [13.057, 9.042, 12.149], [6.792, 0.334, 10.746], [14.137, 0.985, 5.585], [13.336, 8.465, 7.55], [5.301, 8.941, 12.887], [8.23, 0.96, 5.794], [5.183, 10.069, 6.235], [1.316, 11.419, 11.365], [7.89, 12.034, 7.725], [5.44, 12.646, 1.496], [9.185, 8.498, 12.454], [4.02, 13.784, 12.772], [0.604, 1.421, 2.149], [13.803, 9.171, 1.693], [2.055, 7.492, 11.375], [6.204, 6.182, 10.748], [10.66, 0.357, 11.256], [7.875, 7.982, 4.995], [10.774, 10.674, 9.671], [2.331, 4.163, 5.386], [8.647, 4.592, 6.695], [10.263, 10.216, 6.135]]}}, "structure_relaxed_by_dft": {"cubic_cell_side_angstrom": 14.468, "positions_angstrom": {"Ge": [[9.385, 10.788, 13.588], [5.661, 8.137, 8.483], [7.505, 1.967, 9.012], [2.641, 12.739, 9.576], [9.95, 14.119, 4.553], [7.199, 5.976, 5.643], [13.542, 1.224, 7.939], [8.921, 3.233, 4.64], [9.594, 0.27, 7.828], [2.3, 14.238, 2.019], [4.582, 4.617, 10.307], [7.86, 6.736, 2.121], [12.287, 10.641, 3.032], [5.741, 7.18, 13.131], [1.679, 13.424, 12.914], [5.578, 12.062, 7.817], [13.065, 7.177, 2.74], [2.891, 9.902, 6.668], [9.956, 7.857, 6.611], [11.036, 8.711, 11.012], [9.796, 10.016, 3.513], [10.893, 2.434, 10.418], [7.911, 12.642, 1.514], [0.863, 7.317, 6.565], [1.067, 9.265, 9.563], [13.967, 6.866, 11.927], [3.568, 5.893, 13.854]], "Sb": [[0.075, 4.9, 5.491], [11.084, 5.618, 13.946], [10.854, 1.166, 2.55], [13.196, 14.2, 1.404], [8.239, 10.561, 9.799], [12.946, 10.028, 5.589], [9.417, 14.121, 14.135], [4.038, 6.272, 2.937], [2.102, 1.64, 6.403], [12.953, 13.314, 11.348], [2.028, 3.884, 12.868], [4.145, 1.046, 10.624], [3.736, 9.567, 0.633], [8.672, 3.11, 1.175], [5.063, 13.466, 4.521], [4.694, 0.875, 1.26], [1.909, 5.133, 10.221], [13.044, 5.481, 9.767]], "Se": [[2.24, 7.408, 0.82], [0.248, 5.451, 2.956], [11.438, 2.451, 8.043], [5.173, 1.483, 3.767], [12.627, 3.533, 11.551], [11.016, 3.062, 0.01], [8.518, 12.225, 3.878], [1.5, 11.546, 7.602], [4.739, 14.135, 7.105], [8.162, 8.265, 8.539], [2.753, 7.922, 8.132], [7.979, 10.28, 0.986], [13.461, 12.679, 3.481], [4.675, 11.288, 9.832], [0.096, 0.666, 12.375], [8.037, 5.411, 14.417], [8.798, 3.448, 10.62], [6.487, 4.972, 3.546], [1.617, 8.948, 4.887], [11.369, 2.934, 4.34], [4.634, 3.205, 12.3], [10.677, 6.565, 10.078], [12.504, 7.473, 5.067], [5.62, 8.188, 2.014], [7.473, 1.473, 14.014], [13.493, 13.482, 8.792], [5.274, 3.188, 8.571], [1.365, 12.459, 0.614], [10.928, 6.448, 1.971], [4.292, 4.391, 1.184], [5.194, 6.409, 6.765], [2.485, 13.132, 4.143], [11.296, 13.532, 6.367], [8.136, 12.495, 12.487], [13.897, 5.674, 13.978], [1.034, 2.334, 8.742], [11.408, 11.721, 14.204], [13.079, 9.067, 12.129], [6.547, 0.261, 10.581], [14.131, 1.068, 5.657], [13.73, 8.114, 8.233], [4.623, 9.375, 12.753], [8.289, 0.955, 5.762], [5.16, 10.332, 6.126], [1.345, 11.587, 11.45], [7.962, 12.15, 7.719], [5.499, 12.82, 1.441], [9.172, 8.674, 12.505], [3.946, 14.041, 12.849], [0.539, 1.42, 2.168], [13.762, 9.188, 1.732], [1.803, 7.456, 11.509], [6.051, 6.412, 10.663], [10.674, 0.201, 11.204], [8.212, 7.969, 4.877], [10.846, 10.641, 9.632], [2.466, 3.964, 5.273], [8.783, 4.594, 6.723], [10.372, 10.299, 6.05]]}}, "run_times": ["melt and quench on a learned NEP in LAMMPS, and an anneal on PET-MAD-S 1.6, 6 runs (96 to 104 atoms): 801 to 1,024 s each on 4 vCPUs (AMD EPYC, Intel Xeon).", "r²SCAN+rVV10 relaxation in VASP, 6 runs (96 to 104 atoms): 418 to 2,261 s each on 16 vCPUs (AMD EPYC, Intel Xeon).", "r²SCAN response to a field in VASP, 4 runs (96 to 104 atoms): 1,197 to 3,010 s each on 16 vCPUs (AMD EPYC, Intel Xeon).", "r²SCAN+rVV10 force constants in VASP, 4 runs (96 to 104 atoms): 426 to 805 s each on 16 vCPUs (AMD EPYC, Intel Xeon).", "r²SCAN+rVV10 elastic constants in VASP, 6 runs (96 to 104 atoms): 668 to 1,481 s each on 16 vCPUs (AMD EPYC).", "HSE06 levels in VASP, 4 runs (96 to 104 atoms): 176 to 365 s each on 16 vCPUs (AMD EPYC, Intel Xeon).", "r²SCAN optical spectrum in VASP, 4 runs (96 to 104 atoms): 462 to 840 s each on 16 vCPUs (AMD EPYC)."]}